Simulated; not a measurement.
{"formula": "MgP", "space_group": "P4_2/mnm", "property": "electric field gradients and quadrupole couplings", "method": {"name": "r²SCAN", "program": "dft", "known_error": "In our tests on 74 crystals, 83 quadrupole couplings of various elements lay typically 10% from the measured ones, and within 25% four times in five, though small ones can be far off."}, "notes": ["The gradients are for atoms at rest. Vzz is the tensor's principal value of largest size. A coupling is the size of eQVzz/h, for the isotope's tabulated quadrupole moment Q (Stone, IAEA, INDC(NDS)-0833, 2021)."], "values": {"sites": {"Mg": {"Vzz_1e21_V_per_m2": -0.56, "asymmetry": 0.0, "Vzz_axis": "along c", "isotope": "25Mg", "quadrupole_coupling_size_MHz": 2.69, "highest_NQR_line_MHz": 0.808}, "P": {"Vzz_1e21_V_per_m2": 11.1, "asymmetry": 0.05}}}, "structure": {"cell": {"a": 5.305, "c": 6.412}, "sites": [["Mg", "4d", 0, 0.5, 0.25], ["P", "4f", 0.1488, 0.1488, 0]], "relaxed_in": "r²SCAN", "starting_structure": "a calculated one from the Alexandria database"}, "ground_state": {"method": "r²SCAN", "program": "dft", "energy_above_hull_meV_per_atom": 76, "magnetic_order": "none"}, "notes_on_the_results": {"notes": ["The remaining notes are on the crystal's structure and ground state.", "At its size, the gap in r²SCAN is typically 20 to 40% too narrow, by our tests, and can be under half the real one."]}, "run_times": {"this_property": ["r²SCAN single point with electric field gradients (8 atoms, 200 k-points): 5 s on 4 vCPUs (AMD EPYC)."]}}